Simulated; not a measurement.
{"formula": "AcCrO4", "space_group": "I4_1/amd", "property": "magnetic ordering temperature, exchange couplings and magnons", "method": {"name": "r²SCAN+U (U = 1 eV on Cr) fit to collinear orders' energies, with a classical Monte Carlo", "program": "The DFT code and UppASD 6.0.2", "known_error": "On oxides and fluorides with a U it was mostly too low, and came within a quarter of the measured ordering temperature for 7 of 9 in our first test but only 1 of 11 in a second, where it gave 0.1 to 2 times the measured one, and it was far too high for a ferromagnetic iodide."}, "notes": ["The couplings are from the energies of collinear orders, with the relaxed crystal held. 12 runs were made, in cells of up to 24 atoms. The k-meshes have 48 to 125 points.", "The magnons are from linear spin-wave theory without anisotropy.", "The Curie–Weiss temperature is much rougher than an ordering temperature, and can have the wrong sign where couplings compete.", "A coupling's neighbours are the number of such pairs that an atom of its first site has, on average.", "With the same couplings, quantum spins S would have mean-field and Curie–Weiss temperatures (S + 1)/S times as large as these classical ones.", "With a U the couplings and magnons may still be too strong. Classical spins order too low, which can hide that in the temperature.", "The values leave out spin–orbit coupling.", "The remaining notes are on the crystal's structure and ground state.", "r²SCAN+U can choose the wrong magnetic order, or give one to a crystal that really has none."], "values": {"neel_temperature_K": 18, "mean_field_temperature_K": 26, "curie_weiss_temperature_K": -32, "model_keeps_the_order": true, "magnon_bandwidth_meV": 14, "fastest_magnon_speed_km_per_s": 5.6, "mean_spins_with_what_they_induce_μB": {"Cr": 1.0}, "chief_couplings": [{"pair": "Cr–Cr", "distance_Å": 4.15, "neighbours": 4, "spins": "opposed", "J_meV": -1.55}, {"pair": "Cr–Cr", "distance_Å": 6.29, "neighbours": 4, "spins": "opposed", "J_meV": -0.35}, {"pair": "Cr–Cr", "distance_Å": 6.33, "neighbours": 8, "spins": "parallel", "J_meV": -0.04}, {"pair": "Cr–Cr", "distance_Å": 6.68, "neighbours": 2, "spins": "parallel", "J_meV": -0.14}, {"pair": "Cr–Cr", "distance_Å": 7.61, "neighbours": 4, "spins": "parallel", "J_meV": -0.05}]}, "structure": {"origin_choice": 2, "cell": {"a": 7.609, "c": 6.675}, "sites": [["Cr", "4a", 0, 0.75, 0.125], ["Ac", "4b", 0, 0.25, 0.375], ["O", "16h", 0, 0.0786, 0.7112]], "relaxed_in": "r²SCAN+U (U = 1 eV on Cr)", "starting_structure": "a calculated one from the Open Quantum Materials Database"}, "ground_state": {"method": "r²SCAN+U", "program": "dft", "energy_above_hull_meV_per_atom": 34, "magnetic_order": "antiferromagnetic"}, "notes_on_the_results": {"notes": ["They are fitted to E = −Σ J e·e over pairs of unit vectors, so a positive J favours parallel spins. There are 5 couplings, out to 7.6 Å, which take in those of longer bonds. The fit misses the energies by 0.02 meV per spin, where those energies span 7.6 meV per spin.", "All of one atom's couplings add up to: Cr +6.83 meV. In such a sum each counts as positive where it favours this order. In the model, parallel spins lie 7.6 meV per spin above this order, with the structure held.", "In the model this order is stable against every small turn, so no spiral, canting or other order lies lower.", "The remaining notes are on the crystal's structure and ground state.", "The crystal lies 34 meV per atom above another structure of this formula, one built by analogy with a form of LaCrO₄, in space group P2_1/c.", "In our tests on oxides of tetravalent or pentavalent Cr, so narrow a gap in r²SCAN with a U was typically a quarter of HSE06's. So it may be several times too narrow, though the only one that we could set against measurement was too wide."]}, "run_times": {"this_property": ["r²SCAN+U single point, 4 runs (spin-polarised): from 36 s (12 atoms, 5×5×5 k-mesh) to 2.6 min (24 atoms, 48 k-points) on 4 vCPUs (Intel Xeon), summing to 5.7 min.", "r²SCAN+U single point, 8 runs (24 atoms, 48 k-points, spin-polarised): 17 to 73 s each on 16 vCPUs, summing to 4.7 min.", "UppASD, classical Heisenberg Monte Carlo temperature scan with the model's ground state and spin waves (2 spins and 22 couplings per cell, supercells of some thousands of spins): 16 s on 16 vCPUs (AMD EPYC).", "Together these used 1.7 vCPU-hours."]}}